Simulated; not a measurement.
{"formula": "PtAl", "space_group": "P2_13", "property": "relaxed structure and ground state", "method": {"name": "r²SCAN+D4", "program": "dft", "in_general": "The crystal is relaxed with density functional theory in a plane-wave PAW code, using r²SCAN+D4, with spin. That is r²SCAN, a meta-GGA functional, with the D4 correction for dispersion forces. DFT starts from a learned potential's guess (PET-MAD or PET-OMat) where that lies near the starting structure, and from the starting structure too where the guess goes far. A few collinear magnetic orders are tried wherever a moment survives, and the relaxation keeps the starting symmetry unless such an order lowers it. All this is at 0 K, for perfectly ordered crystals, without zero-point energy, spin–orbit coupling or a Hubbard U. D4 adds an attraction between pairs of atoms, whose strength goes by their elements, their numbers of neighbours and their estimated charges, and a term for triples. For many elements the pairs' strength can change abruptly with the number of neighbours, which put steps of up to 40 meV per atom in the energies of their measured crystals as we scaled the cells. Such steps turned up with Be, Na, Mg, K, Ca, Cr, Mn, Fe, Co, Ni, Rb, Sr, Tc, Ru, Pd, In, Sn, Cs, Ba, Eu, Re, Os, Tl and Pb, though seldom with some of them. Smaller ones, of up to about 7 meV per atom, also turned up with some of the other elements, most often Mo and W."}, "structure": {"cell": {"a": 4.865}, "sites": [["Pt", "4a", 0.0951, 0.0951, 0.0951], ["Al", "4a", 0.4058, 0.4058, 0.4058]], "relaxed_in": "r²SCAN+D4", "starting_structure": "a calculated one from the Materials Project", "before_relaxation": {"space_group": "P2_13", "cell": {"a": 4.879}, "sites": [["Pt", "4a", 0.0949, 0.0949, 0.0949], ["Al", "4a", 0.406, 0.406, 0.406]]}}, "values": {"volume_Å3_per_atom": 14.39, "density_g_per_cm3": 12.81, "formation_energy_eV_per_atom": -1.114, "band_gap_eV": 0.0, "magnetic_order": "none"}, "notes_on_the_results": {"notes": ["Relaxed PtAl: space group P2_13, 8 atoms in the primitive cell, 14.39 Å³ per atom, 12.81 g/cm³", "Neighbours: Pt has 7 Al (3 at 2.60, 3 at 2.61 and 1 at 2.62 Å) and 6 Pt at 3.01 Å. Al has 7 Pt (3 at 2.60, 3 at 2.61 and 1 at 2.62 Å) and 6 Al at 3.01 Å.", "Formation energy: −1.114 eV per atom, from fcc Pt (space group Fm-3m) and fcc Al (space group Fm-3m).", "Magnetism: no moments. No lower state came from starting with parallel spins.", "Band gap (r²SCAN+D4): none, so it is a metal. Its electrons could fill whole bands, but these overlap the next by at least 1.21 eV. The density of states at the Fermi level, averaged over about 0.1 eV, is 0.14 per eV per atom."]}, "run_times": {"this_calculation": ["r²SCAN+D4 single point, 5 runs (8 atoms): from 6 s (250 k-points, light settings) to 13 s (5×5×5 k-mesh, spin-polarised) on 4 vCPUs (Intel Xeon), summing to 48 s.", "r²SCAN+D4 relaxation (8 atoms, 432 k-points, 4 steps): 13 s on 4 vCPUs (Intel Xeon).", "r²SCAN+D4 single point with band energies (8 atoms, 432 k-points, bands at 121 k-points): 19 s on 4 vCPUs (Intel Xeon).", "Together these used 5.3 vCPU-minutes."]}}